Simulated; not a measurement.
{"material": "amorphous Zn₀.₆Y₀.₄O₁.₂ on monolayer WS₂", "family": "amorphous insulators on monolayer channels", "design": {"channel": "WS2", "host": "Zn", "guest": "Y", "share": 0.4, "nitrogen": 0}, "what": "one periodic stack of amorphous Zn₀.₆Y₀.₄O₁.₂ and monolayer WS₂, with two interfaces", "formula": "W12Y24Zn36H8O76S24", "method": "A stack is periodic, with one perfect trigonal prismatic sheet of 12 formula units between the two faces of a film of the insulator. The film was melted and quenched alone by the learned potential PET-MAD, with every mass set to 25 u, and four hydrogens on each face, which extra anions balance (two H₂O in an oxide). Restraints kept it within 21 Å, the anions apart, and each hydrogen on an anion near its face. That potential, with D3's dispersion, laid the sheet on the film and set the stack's height. Then r²SCAN+rVV10 relaxed its atoms for up to about eight steps at Γ, and r²SCAN at one other k-point lined up the sheet and the film's middle by the potentials at their atoms. The insulator's edges are medians over 6 cells of the glass alone, which PET-MAD quenched and r²SCAN relaxed. They are from PBE0 with 1/ε∞ of exact exchange, in one snapshot of PET-MAD's zero-point and 300 K vibrations. The sheet is cut from the 2H crystal, as r²SCAN+rVV10 relaxes that. Its edges are the free sheet's in HSE06, each moved as spin–orbit coupling moves r²SCAN's. The code is our DFT code, but for the crystal, the spin–orbit shifts and the glass's ε∞, which are VASP's.", "check_against_measurements": {"summary": "This method failed its check, against 20 barriers for holes by photoemission on MoS₂ and WS₂ of one or more layers. A change of insulator was 1.31 eV off (root mean square), where 0.5 was allowed and predicting no change gives 1.28. The values were 1.0 eV off, and the worst, one each of TiO₂ and ZnO, 2.5 eV. Three changes of channel on silica were 0.95 eV off, against 0.57. Six conduction edges by internal photoemission were from 0.4 eV too low to 1.4 eV too high. These figures are from before hydrogen was tethered to the anions in the melt. The channel's gap, which the barrier for electrons subtracts, is unchecked, as are the density, the permittivity and the bonds.", "properties": {}}, "caveats": ["The barriers rest on the dipoles of the film's faces, which the potential and the assumed amount of hydrogen set, and the standard errors leave that out. The potential feels no long-range field, and nothing keeps a film unpolarised. So a stack's barriers are for the film's middle, between faces whose own can differ by 2 eV. An insulator that is grown on a sheet may meet it quite differently, and its screening of the sheet's gap isn't included.", "A stack has a gap if r²SCAN gives it over 0.3 eV at its one k-point. The others are averaged in, and the mean is unsound if they are the majority.", "By our own rule, a cell is partly crystallised if its cations' strongest Bragg peak is over half a perfect crystal's. Glassy ones have 0.15 to 0.4 of it, and some lie between.", "The hybrid's gaps of these glasses can miss those of real films by about 2 eV either way. Silica's is 9.9 eV against a measured 8.9 (Afanas'ev and Stesmans, 2000).", "The quick quench leaves defects in some films, such as molecules of water, or silicon with under four anions."], "this_stack": {"electron_barrier_ev": 1.247, "hole_barrier_ev": 0.858, "r2scan_gap_at_one_k_point_ev": 1.824}, "mean_of_all_stacks": {"electron_barrier_ev": 1.341, "hole_barrier_ev": 0.764, "percent_with_a_gap": 100.0}, "partly_crystallised": false, "strongest_bragg_peak_of_the_cations": 0.296, "closest_pair_across_without_hydrogen": {"atoms": "S–O", "angstrom": 3.0}, "hydrogens_on_no_anion": 0, "oxygens_with_two_or_more_hydrogens": 0, "quench_ps": 16.2, "structure_from_learned_potential": {"lattice_angstrom": [[10.97, 0.0, 0.0], [-5.485, 9.5, 0.0], [0.0, 0.0, 26.037]], "sites_fractional": [["W", 0.1898, 0.6682, 0.0652], ["S", 0.8577, 0.3343, 0.0049], ["S", 0.8563, 0.3341, 0.1252], ["W", 0.3562, 0.0013, 0.0648], ["S", 0.0227, 0.6675, 0.0053], ["S", 0.0209, 0.665, 0.125], ["W", 0.1896, 0.1668, 0.0653], ["S", 0.8569, 0.8346, 0.0059], ["S", 0.855, 0.8338, 0.1255], ["W", 0.3588, 0.5009, 0.0644], ["S", 0.0231, 0.1671, 0.006], ["S", 0.0228, 0.1671, 0.1257], ["W", 0.5237, 0.8346, 0.0645], ["S", 0.1899, 0.5008, 0.0067], ["S", 0.1928, 0.5017, 0.1241], ["W", 0.5242, 0.3342, 0.0643], ["S", 0.1881, 0.9995, 0.0054], ["S", 0.19, 0.0008, 0.1255], ["W", 0.6893, 0.6669, 0.065], ["S", 0.3556, 0.3325, 0.0045], ["S", 0.3587, 0.3346, 0.1238], ["W", 0.8555, 0.0007, 0.0656], ["S", 0.5239, 0.6679, 0.0044], ["S", 0.5227, 0.6686, 0.1248], ["W", 0.69, 0.1677, 0.0646], ["S", 0.3555, 0.8337, 0.0048], ["S", 0.3582, 0.8355, 0.124], ["W", 0.8554, 0.4996, 0.0649], ["S", 0.5227, 0.1665, 0.0045], ["S", 0.5235, 0.1682, 0.1248], ["W", 0.0225, 0.8337, 0.0659], ["S", 0.6906, 0.5014, 0.0044], ["S", 0.6894, 0.5007, 0.1248], ["W", 0.0224, 0.3331, 0.0656], ["S", 0.6905, 0.001, 0.0046], ["S", 0.6887, 0.0019, 0.1248], ["O", 0.352, 0.5696, 0.5218], ["O", 0.1856, 0.0185, 0.2748], ["O", 0.2606, 0.2974, 0.2336], ["O", 0.612, 0.9435, 0.8463], ["O", 0.0627, 0.595, 0.6908], ["O", 0.1582, 0.0053, 0.689], ["Zn", 0.5952, 0.395, 0.3823], ["Zn", 0.5318, 0.7009, 0.6445], ["Y", 0.2019, 0.7856, 0.4016], ["O", 0.8975, 0.7361, 0.2428], ["O", 0.4468, 0.9082, 0.4877], ["Zn", 0.846, 0.0602, 0.2578], ["Y", 0.8646, 0.438, 0.6648], ["Zn", 0.316, 0.699, 0.49], ["Zn", 0.3773, 0.3983, 0.7969], ["Zn", 0.9914, 0.3935, 0.4355], ["O", 0.1917, 0.836, 0.6067], ["O", 0.1741, 0.0681, 0.5521], ["O", 0.3793, 0.2413, 0.7437], ["Zn", 0.1271, 0.1383, 0.4923], ["Y", 0.032, 0.9369, 0.6163], ["O", 0.7423, 0.5516, 0.3354], ["Y", 0.5808, 0.286, 0.8002], ["Zn", 0.33, 0.818, 0.6491], ["Y", 0.5071, 0.5398, 0.477], ["Y", 0.3455, 0.5296, 0.2429], ["O", 0.7286, 0.1668, 0.569], ["O", 0.0493, 0.9711, 0.7977], ["O", 0.9223, 0.9192, 0.3495], ["Y", 0.7377, 0.7083, 0.3862], ["O", 0.4222, 0.5416, 0.7416], ["O", 0.138, 0.6956, 0.5105], ["O", 0.1887, 0.8062, 0.8417], ["Zn", 0.2643, 0.352, 0.3891], ["Zn", 0.6266, 0.4489, 0.2697], ["O", 0.9623, 0.0443, 0.4536], ["O", 0.1858, 0.7879, 0.226], ["O", 0.6601, 0.7672, 0.4621], ["O", 0.0546, 0.4339, 0.5983], ["O", 0.2639, 0.4472, 0.3201], ["O", 0.7542, 0.4062, 0.2317], ["O", 0.3545, 0.6966, 0.8059], ["Y", 0.0013, 0.3, 0.8367], ["O", 0.235, 0.1631, 0.3656], ["Zn", 0.2644, 0.5181, 0.5857], ["Zn", 0.8905, 0.3522, 0.5551], ["O", 0.5897, 0.5627, 0.6636], ["O", 0.0156, 0.5728, 0.4185], ["Zn", 0.8527, 0.859, 0.4883], ["O", 0.6134, 0.8066, 0.3585], ["Y", 0.3864, 0.3809, 0.6812], ["O", 0.468, 0.4969, 0.3914], ["Zn", 0.0726, 0.641, 0.5854], ["O", 0.9362, 0.7742, 0.4333], ["Y", 0.4074, 0.9231, 0.8098], ["Zn", 0.9084, 0.5552, 0.359], ["O", 0.547, 0.2708, 0.3135], ["O", 0.7919, 0.3026, 0.8171], ["O", 0.8207, 0.2281, 0.6816], ["Zn", 0.0623, 0.9687, 0.4062], ["O", 0.8627, 0.5172, 0.5816], ["Zn", 0.8922, 0.4867, 0.7845], ["Zn", 0.7282, 0.2716, 0.2833], ["O", 0.8964, 0.1219, 0.7774], ["Zn", 0.2816, 0.8141, 0.2899], ["O", 0.398, 0.1122, 0.84], ["O", 0.4658, 0.2433, 0.6356], ["Zn", 0.0677, 0.3879, 0.3172], ["O", 0.6941, 0.5226, 0.4432], ["O", 0.1161, 0.4749, 0.8929], ["Y", 0.0757, 0.1297, 0.7354], ["Zn", 0.0148, 0.7988, 0.84], ["Y", 0.3846, 0.2824, 0.5603], ["O", 0.8482, 0.3531, 0.4841], ["O", 0.9099, 0.6696, 0.7825], ["O", 0.9912, 0.1829, 0.2976], ["Y", 0.7377, 0.6377, 0.598], ["O", 0.6979, 0.8267, 0.6125], ["Y", 0.8221, 0.9394, 0.8308], ["Y", 0.7413, 0.0396, 0.6329], ["Zn", 0.1713, 0.1925, 0.2945], ["O", 0.7067, 0.8947, 0.2344], ["O", 0.69, 0.0587, 0.4181], ["Zn", 0.5872, 0.8782, 0.2934], ["O", 0.3958, 0.7262, 0.2848], ["Y", 0.398, 0.08, 0.6979], ["O", 0.5548, 0.0978, 0.7555], ["O", 0.0602, 0.3024, 0.3964], ["O", 0.345, 0.702, 0.4128], ["Zn", 0.0714, 0.2887, 0.6396], ["Y", 0.7048, 0.6109, 0.7405], ["Zn", 0.5553, 0.853, 0.4308], ["O", 0.9135, 0.4166, 0.3148], ["Zn", 0.413, 0.6322, 0.3554], ["O", 0.2212, 0.973, 0.445], ["Y", 0.8768, 0.0881, 0.3765], ["O", 0.1092, 0.4788, 0.2336], ["O", 0.8796, 0.812, 0.8824], ["O", 0.6991, 0.0914, 0.3087], ["O", 0.7032, 0.7979, 0.7693], ["O", 0.0721, 0.4951, 0.791], ["O", 0.5451, 0.2112, 0.4175], ["Y", 0.9672, 0.5811, 0.2464], ["Y", 0.8915, 0.595, 0.4848], ["O", 0.1668, 0.3465, 0.706], ["O", 0.3133, 0.2919, 0.474], ["O", 0.5112, 0.9923, 0.6426], ["O", 0.5729, 0.4858, 0.5476], ["Zn", 0.3592, 0.117, 0.3213], ["O", 0.3425, 0.6482, 0.6475], ["Zn", 0.1813, 0.6319, 0.8481], ["O", 0.9063, 0.7868, 0.5455], ["Zn", 0.7588, 0.1748, 0.7531], ["Y", 0.0694, 0.7861, 0.7226], ["Zn", 0.7291, 0.734, 0.2328], ["O", 0.3711, 0.9525, 0.3454], ["Zn", 0.0038, 0.8504, 0.2989], ["O", 0.8963, 0.7311, 0.6661], ["Y", 0.2316, 0.5713, 0.7308], ["Y", 0.6305, 0.1432, 0.4843], ["O", 0.7321, 0.4216, 0.7295], ["O", 0.2661, 0.3483, 0.6086], ["O", 0.5746, 0.4807, 0.809], ["O", 0.8966, 0.1162, 0.8892], ["Zn", 0.519, 0.7035, 0.7893], ["O", 0.966, 0.0858, 0.646], ["O", 0.2988, 0.8503, 0.7259], ["O", 0.5573, 0.5649, 0.2444], ["O", 0.4641, 0.1431, 0.5327], ["Zn", 0.5551, 0.153, 0.5985], ["O", 0.0836, 0.7287, 0.3249], ["Zn", 0.57, 0.0882, 0.3655], ["Zn", 0.3584, 0.1701, 0.4314], ["O", 0.1888, 0.2649, 0.8145], ["Zn", 0.2317, 0.1095, 0.8259], ["Y", 0.269, 0.932, 0.5256], ["H", 0.2431, 0.7917, 0.1973], ["H", 0.0599, 0.391, 0.2151], ["H", 0.1969, 0.9899, 0.2407], ["H", 0.2836, 0.2501, 0.2077], ["H", 0.1474, 0.4884, 0.928], ["H", 0.912, 0.1097, 0.9252], ["H", 0.6484, 0.0117, 0.8738], ["H", 0.8399, 0.7483, 0.9113]]}, "structure_after_r2scan": {"lattice_angstrom": [[10.97, 0.0, 0.0], [-5.485, 9.5, 0.0], [0.0, 0.0, 26.037]], "sites_fractional": [["W", 0.2432, 0.784, 0.0623], ["S", 0.9092, 0.4488, 0.0026], ["S", 0.9114, 0.4508, 0.1234], ["W", 0.4108, 0.1164, 0.0623], ["S", 0.0761, 0.7825, 0.0017], ["S", 0.0764, 0.7837, 0.1225], ["W", 0.2432, 0.2825, 0.0624], ["S", 0.9093, 0.9488, 0.0026], ["S", 0.9103, 0.9488, 0.1233], ["W", 0.4111, 0.6164, 0.0618], ["S", 0.0756, 0.2814, 0.0027], ["S", 0.0766, 0.2824, 0.1227], ["W", 0.5765, 0.9491, 0.063], ["S", 0.2438, 0.6171, 0.0025], ["S", 0.245, 0.617, 0.1222], ["W", 0.5764, 0.449, 0.0629], ["S", 0.2435, 0.116, 0.0019], ["S", 0.2437, 0.1154, 0.1224], ["W", 0.743, 0.7824, 0.0628], ["S", 0.4101, 0.4487, 0.002], ["S", 0.409, 0.4496, 0.1227], ["W", 0.909, 0.1153, 0.0631], ["S", 0.5778, 0.7838, 0.002], ["S", 0.5757, 0.7815, 0.1229], ["W", 0.7432, 0.2832, 0.0636], ["S", 0.4108, 0.9497, 0.0021], ["S", 0.4097, 0.9499, 0.1229], ["W", 0.9103, 0.6166, 0.0626], ["S", 0.5781, 0.2834, 0.0025], ["S", 0.5756, 0.2825, 0.1235], ["W", 0.0763, 0.9489, 0.0622], ["S", 0.743, 0.6156, 0.0025], ["S", 0.7429, 0.6155, 0.1232], ["W", 0.0765, 0.4494, 0.0626], ["S", 0.7426, 0.1165, 0.003], ["S", 0.7428, 0.1155, 0.1239], ["O", 0.3385, 0.5385, 0.5228], ["O", 0.1786, 0.9941, 0.275], ["O", 0.2493, 0.2674, 0.2307], ["O", 0.5972, 0.9164, 0.8477], ["O", 0.047, 0.5648, 0.6902], ["O", 0.1408, 0.9766, 0.6905], ["Zn", 0.5848, 0.3657, 0.3815], ["Zn", 0.5173, 0.6735, 0.645], ["Y", 0.1912, 0.7561, 0.4031], ["O", 0.8952, 0.7143, 0.2405], ["O", 0.4298, 0.8782, 0.4876], ["Zn", 0.8337, 0.0335, 0.2592], ["Y", 0.8458, 0.4075, 0.6658], ["Zn", 0.302, 0.6685, 0.4917], ["Zn", 0.3632, 0.3735, 0.7977], ["Zn", 0.9765, 0.3632, 0.437], ["O", 0.1746, 0.8076, 0.6087], ["O", 0.1585, 0.04, 0.5526], ["O", 0.362, 0.2143, 0.7452], ["Zn", 0.1131, 0.1118, 0.4929], ["Y", 0.0149, 0.9093, 0.6173], ["O", 0.7332, 0.526, 0.3343], ["Y", 0.5658, 0.2596, 0.8026], ["Zn", 0.3146, 0.7891, 0.6503], ["Y", 0.4932, 0.5104, 0.4772], ["Y", 0.3328, 0.4974, 0.2448], ["O", 0.7126, 0.1359, 0.5689], ["O", 0.0337, 0.9483, 0.8009], ["O", 0.9109, 0.8894, 0.3496], ["Y", 0.7259, 0.6792, 0.3867], ["O", 0.4099, 0.5161, 0.7421], ["O", 0.1237, 0.6661, 0.512], ["O", 0.1731, 0.7792, 0.8455], ["Zn", 0.2526, 0.3216, 0.391], ["Zn", 0.6184, 0.4248, 0.269], ["O", 0.9493, 0.0154, 0.4537], ["O", 0.1823, 0.7525, 0.2252], ["O", 0.647, 0.7366, 0.4625], ["O", 0.0385, 0.4039, 0.5988], ["O", 0.2482, 0.4089, 0.3201], ["O", 0.7463, 0.3803, 0.2312], ["O", 0.3395, 0.6695, 0.8073], ["Y", 0.9872, 0.2738, 0.8379], ["O", 0.224, 0.1336, 0.3662], ["Zn", 0.2476, 0.4877, 0.5864], ["Zn", 0.8741, 0.3226, 0.5558], ["O", 0.5741, 0.5345, 0.6636], ["O", 0.0033, 0.5437, 0.4191], ["Zn", 0.8401, 0.8296, 0.4888], ["O", 0.6059, 0.7825, 0.3598], ["Y", 0.3707, 0.3534, 0.682], ["O", 0.4564, 0.4697, 0.3911], ["Zn", 0.0572, 0.6114, 0.5876], ["O", 0.9226, 0.7447, 0.4343], ["Y", 0.3903, 0.8952, 0.8119], ["Zn", 0.8974, 0.5275, 0.3597], ["O", 0.5351, 0.2462, 0.3119], ["O", 0.7764, 0.276, 0.8193], ["O", 0.802, 0.1988, 0.683], ["Zn", 0.0496, 0.9384, 0.4067], ["O", 0.8473, 0.4879, 0.5824], ["Zn", 0.876, 0.4601, 0.7858], ["Zn", 0.7146, 0.2435, 0.2839], ["O", 0.8821, 0.0967, 0.7791], ["Zn", 0.2712, 0.7839, 0.2911], ["O", 0.3831, 0.0862, 0.8421], ["O", 0.4477, 0.2136, 0.6365], ["Zn", 0.0539, 0.3568, 0.3215], ["O", 0.6808, 0.4924, 0.4424], ["O", 0.1049, 0.4491, 0.8961], ["Y", 0.0606, 0.1027, 0.7366], ["Zn", 0.9999, 0.7739, 0.8404], ["Y", 0.37, 0.2539, 0.5612], ["O", 0.8319, 0.3248, 0.4847], ["O", 0.8961, 0.6447, 0.7823], ["O", 0.9805, 0.1544, 0.2982], ["Y", 0.7226, 0.6087, 0.5982], ["O", 0.6845, 0.7994, 0.6129], ["Y", 0.8083, 0.9121, 0.8314], ["Y", 0.725, 0.0109, 0.6336], ["Zn", 0.1648, 0.1711, 0.2951], ["O", 0.6978, 0.8687, 0.2339], ["O", 0.678, 0.0295, 0.4199], ["Zn", 0.5771, 0.8477, 0.2939], ["O", 0.3848, 0.6934, 0.287], ["Y", 0.3812, 0.0521, 0.6995], ["O", 0.537, 0.0703, 0.7578], ["O", 0.046, 0.273, 0.3969], ["O", 0.3324, 0.671, 0.4137], ["Zn", 0.0556, 0.2607, 0.6408], ["Y", 0.6888, 0.5844, 0.7407], ["Zn", 0.5415, 0.8233, 0.4326], ["O", 0.9041, 0.3901, 0.3142], ["Zn", 0.4028, 0.6036, 0.3567], ["O", 0.2074, 0.9427, 0.4456], ["Y", 0.8628, 0.0558, 0.3773], ["O", 0.1031, 0.4549, 0.2282], ["O", 0.8513, 0.7693, 0.8831], ["O", 0.6873, 0.0634, 0.3093], ["O", 0.6885, 0.7717, 0.7702], ["O", 0.0564, 0.4688, 0.7922], ["O", 0.5312, 0.1808, 0.4166], ["Y", 0.9592, 0.552, 0.2476], ["Y", 0.8776, 0.5652, 0.4857], ["O", 0.1519, 0.3198, 0.7075], ["O", 0.2997, 0.2629, 0.4733], ["O", 0.4953, 0.9644, 0.6445], ["O", 0.5593, 0.4559, 0.5473], ["Zn", 0.3502, 0.0888, 0.3222], ["O", 0.327, 0.619, 0.6482], ["Zn", 0.1649, 0.6038, 0.8493], ["O", 0.8931, 0.7582, 0.5464], ["Zn", 0.7413, 0.1458, 0.7548], ["Y", 0.0531, 0.7558, 0.7215], ["Zn", 0.7234, 0.7083, 0.2337], ["O", 0.3595, 0.923, 0.3462], ["Zn", 0.9964, 0.8253, 0.2989], ["O", 0.8789, 0.7012, 0.6664], ["Y", 0.2167, 0.5442, 0.7318], ["Y", 0.6147, 0.1145, 0.4853], ["O", 0.716, 0.3946, 0.7309], ["O", 0.2501, 0.3184, 0.6094], ["O", 0.561, 0.4557, 0.8109], ["O", 0.891, 0.0891, 0.8905], ["Zn", 0.5042, 0.6759, 0.7909], ["O", 0.9494, 0.0574, 0.6482], ["O", 0.2823, 0.8211, 0.7274], ["O", 0.5478, 0.54, 0.2427], ["O", 0.4472, 0.1126, 0.5334], ["Zn", 0.5381, 0.1223, 0.5992], ["O", 0.0733, 0.7006, 0.3252], ["Zn", 0.5575, 0.0528, 0.3672], ["Zn", 0.3448, 0.139, 0.4315], ["O", 0.1749, 0.2421, 0.8166], ["Zn", 0.2182, 0.0873, 0.8279], ["Y", 0.2514, 0.9017, 0.5271], ["H", 0.2381, 0.74, 0.1995], ["H", 0.0477, 0.3594, 0.2158], ["H", 0.1905, 0.9696, 0.2403], ["H", 0.283, 0.2192, 0.2094], ["H", 0.1703, 0.461, 0.9227], ["H", 0.9094, 0.0734, 0.9252], ["H", 0.6356, 0.9905, 0.8732], ["H", 0.78, 0.6741, 0.8908]]}, "definitions": "The barrier for holes is the channel's valence edge less the insulator's, and that for electrons is the insulator's conduction edge less the channel's. By our own rule, the glass's valence edge passes over one filled level for every 20 anions, which in oxides usually puts it 0.2 to 0.7 eV under the highest, and with nitrogen can put it further. Its conduction edge passes over up to as many empty levels that are spread over fewer than ten atoms.", "run_times": ["r²SCAN and HSE06 on the channel in our DFT code, 2 runs (3 to 12 atoms): 22 to 28 s each on 16 vCPUs (AMD EPYC, Intel Xeon).", "melt, quench and vibrations of the glass with PET-MAD, 6 runs (121 atoms): 2,053 to 3,051 s each on 4 vCPUs (AMD EPYC).", "r²SCAN relaxation of the glass in our DFT code, 6 runs (121 atoms): 161 to 612 s each on 16 vCPUs (AMD EPYC).", "levels of the glass in our DFT code, once with HSE06 and twice with dielectric-dependent PBE0, 6 runs (121 atoms): 383 to 697 s each on 16 vCPUs (AMD EPYC, Intel Xeon).", "melt and quench of the film with PET-MAD, 16 runs (144 atoms): 1,755 to 3,097 s each on 4 vCPUs (AMD EPYC, Intel Xeon).", "relaxation of the sheet on the film with PET-MAD and D3, 16 runs (180 atoms): 437 to 647 s each on 4 vCPUs (AMD EPYC, Intel Xeon).", "r²SCAN+rVV10 relaxation of the stack in our DFT code, 16 runs (180 atoms): 72 to 144 s each on 16 vCPUs (AMD EPYC, Intel Xeon)."]}